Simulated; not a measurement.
{"conductor": "Cu (fcc)", "space_group": "Fm-3m (225)", "shape": "a free-standing (111) film", "atoms_in_the_bare_cut's_repeat": "Cu19", "nominal_thickness_nm_at_r²SCAN's_lattice": 3.92, "series": ["The (111) films of Cu (fcc)"], "about": "The ballistic conductance counts the channels that are open along the current, with the atoms at rest. It's the most that this perfect periodic structure could pass, with ideal contacts, and isn't a resistivity: a real line conducts far less once it's longer than a mean free path, and roughness can scatter its surface's states most.", "method": "Plane-wave PAW DFT in VASP, in r²SCAN, PBEsol and RPBE, at 450 eV, with the datasets Cu, about 15 Å of vacuum and no dipole correction. The structure is r²SCAN's, and in PBEsol and RPBE it's scaled evenly to that method's own bulk volume, without being relaxed again. The self-consistent run, which gives the work function, has a Gaussian smearing of 0.06 eV, and k-points that span 96 Å or more. In its fixed potential we took the bands and their slopes at 1423 k-points in r²SCAN, on a mesh that is 3 times as fine near the Fermi level. Our own script then continued each level linearly across its cell of that mesh, found the chemical potential at 300 K, and averaged the number of open channels over the electrons' energies. The bulk's values are calculated likewise, along the same direction. The nominal thickness is that of a layer that holds the conductor's atoms at the bulk's mean volume for an atom. The excess energy is at 0 K, over as much of the bulk crystal as its atoms make. 1 fΩ m² is 10⁻¹⁵ Ω m², and one quantum is 77.5 µS.", "structure_found_by": "It's a flat cut through the crystal. It keeps r²SCAN's bulk lattice along its plane, in the shortest repeat. PBEsol relaxed all its atoms, both as cut and from a shaken start with no symmetry. The shaken one ended no lower, to within 7 meV, so r²SCAN then relaxed the other. Longer repeats and other packings weren't searched, so it needn't be the lowest form, and a real film might reconstruct or break up. r²SCAN's relaxation has 0.1 eV of smearing, and k-points that span 40 Å or more. With those it also tried a start with parallel moments and one with mixed signs. No moment of 0.1 μB stayed that lowers the cell by 3 meV, so the final runs start with no spin.", "tests": "Our sums gave free electrons' exact conductance within 1% in one, two and three dimensions, but they can miscount at a node or a small gap, usually upwards, unless the mesh there is very fine. Several metals' bulk conductances are within about 1% of those that a second code, our DFT code, gave by another method, and CoSi's and CuAl2's within 3%. A finer mesh moved most tested bulks' by at most about 1%. In seven films, of Cu, Ru, Mo, NiAl, MoP, CoSi and NbAs, a cutoff of 600 eV, 5 Å more vacuum, denser k-points or a finer mesh for the bands moved r²SCAN's conductance by at most 1.1%, its excess energy by 0.4% and its work function by 0.03 eV (0.7%). ", "lab_check": "The conductance hasn't been checked against measurements. The work functions missed our check, on 24 clean faces of ten elements, in films of 1.5 nm or more, against Derry, Kern and Worth's recommended values (as arXiv:1902.07811 quotes them). On average r²SCAN's were 0.28 eV (5.9%) off, PBEsol's 0.20 eV (4.2%) and RPBE's 0.41 eV (8.7%), mostly too low, where our mark was 5%. Their changes between faces were 38 to 43% off, against a mark of 35%, though about 89% had the right sign.", "results": {"r²SCAN": {"ballistic_conductance_along": {"[10-1]": {"in_quanta_of_2e2_over_h_per_nm_of_width": 59.0, "per_area_of_the_cross_section_per_fOhm_m2": 1.17, "the_bulk's_per_fOhm_m2": 1.17, "over_the_bulk's": 0.993, "quanta_with_the_chemical_potential_shifted_by_eV": {"-0.2": 58.1, "-0.1": 58.6, "+0.1": 59.3, "+0.2": 59.3}, "conductivity_over_the_bulk's_if_all_states_had_one_lifetime": 0.935}, "[1-21]": {"in_quanta_of_2e2_over_h_per_nm_of_width": 55.0, "per_area_of_the_cross_section_per_fOhm_m2": 1.09, "the_bulk's_per_fOhm_m2": 1.13, "over_the_bulk's": 0.963, "quanta_with_the_chemical_potential_shifted_by_eV": {"-0.2": 54.2, "-0.1": 54.6, "+0.1": 55.2, "+0.2": 55.2}, "conductivity_over_the_bulk's_if_all_states_had_one_lifetime": 0.935}}, "density_of_states_at_the_chemical_potential_per_eV_and_atom_of_the_conductor": 0.289, "the_bulk's_density_of_states": 0.282, "work_function_eV": 4.82, "excess_energy_eV_per_atom": 0.056, "excess_energy_per_nominal_surface_J_m2": 1.53}, "PBEsol": {"lengths_scaled_by": 0.9966, "ballistic_conductance_along": {"[10-1]": {"in_quanta_of_2e2_over_h_per_nm_of_width": 59.3, "per_area_of_the_cross_section_per_fOhm_m2": 1.18, "the_bulk's_per_fOhm_m2": 1.18, "over_the_bulk's": 0.993, "quanta_with_the_chemical_potential_shifted_by_eV": {"-0.2": 58.3, "-0.1": 58.8, "+0.1": 59.6, "+0.2": 59.6}, "conductivity_over_the_bulk's_if_all_states_had_one_lifetime": 0.935}, "[1-21]": {"in_quanta_of_2e2_over_h_per_nm_of_width": 55.3, "per_area_of_the_cross_section_per_fOhm_m2": 1.1, "the_bulk's_per_fOhm_m2": 1.14, "over_the_bulk's": 0.963, "quanta_with_the_chemical_potential_shifted_by_eV": {"-0.2": 54.4, "-0.1": 54.8, "+0.1": 55.5, "+0.2": 55.5}, "conductivity_over_the_bulk's_if_all_states_had_one_lifetime": 0.935}}, "density_of_states_at_the_chemical_potential_per_eV_and_atom_of_the_conductor": 0.302, "the_bulk's_density_of_states": 0.295, "work_function_eV": 4.93, "excess_energy_eV_per_atom": 0.058, "excess_energy_per_nominal_surface_J_m2": 1.6}, "RPBE": {"lengths_scaled_by": 1.0272, "ballistic_conductance_along": {"[10-1]": {"in_quanta_of_2e2_over_h_per_nm_of_width": 57.7, "per_area_of_the_cross_section_per_fOhm_m2": 1.11, "the_bulk's_per_fOhm_m2": 1.12, "over_the_bulk's": 0.992, "quanta_with_the_chemical_potential_shifted_by_eV": {"-0.2": 56.6, "-0.1": 57.3, "+0.1": 58.1, "+0.2": 58.2}, "conductivity_over_the_bulk's_if_all_states_had_one_lifetime": 0.939}, "[1-21]": {"in_quanta_of_2e2_over_h_per_nm_of_width": 53.7, "per_area_of_the_cross_section_per_fOhm_m2": 1.03, "the_bulk's_per_fOhm_m2": 1.07, "over_the_bulk's": 0.963, "quanta_with_the_chemical_potential_shifted_by_eV": {"-0.2": 52.7, "-0.1": 53.3, "+0.1": 54.0, "+0.2": 54.1}, "conductivity_over_the_bulk's_if_all_states_had_one_lifetime": 0.939}}, "density_of_states_at_the_chemical_potential_per_eV_and_atom_of_the_conductor": 0.316, "the_bulk's_density_of_states": 0.309, "work_function_eV": 4.58, "excess_energy_eV_per_atom": 0.042, "excess_energy_per_nominal_surface_J_m2": 1.09}}, "agreement_on_the_conductance_per_area": {"[10-1]": {"range_across_methods_as_percent_of_their_mean": 6, "it_is": "within 3% of the bulk's in at least one method"}, "[1-21]": {"range_across_methods_as_percent_of_their_mean": 6, "it_is": "below the bulk's in every method"}}, "inside_the_film": {"about": "In r²SCAN. The shares of the conductance along [10-1] weigh each state by its projections on the atoms' spheres, which favour d orbitals.", "layers": 19, "spacings_of_the_top_layers_in_the_bulk_and_here_A": [[2.064, 2.048], [2.064, 2.058], [2.064, 2.065]], "percent_of_the_conductance_by_layer_from_the_top": [["Cu", 5.5], ["Cu", 5.1], ["Cu", 5.3], ["Cu", 5.2], ["Cu", 5.3], ["Cu", 5.3], ["Cu", 5.3], ["Cu", 5.3], ["Cu", 5.3], ["Cu", 5.2], ["Cu", 5.3], ["Cu", 5.3], ["Cu", 5.3], ["Cu", 5.3], ["Cu", 5.3], ["Cu", 5.2], ["Cu", 5.3], ["Cu", 5.1], ["Cu", 5.5]], "surface_states": {"about": "States with over three quarters of their weight within 5 Å of the outermost atoms. We haven't tested which of them are topological.", "percent_of_the_conductance": 1, "percent_of_the_atoms_that_lie_there": 32}}, "structure_in_r²SCAN": {"repeat_A": [[2.5284, 0.0, 0.0], [1.2642, 2.1896, 0.0]], "currents'_directions": {"[10-1]": [1.0, 0.0, 0.0], "[1-21]": [0.0, -1.0, 0.0]}, "atoms_A": [["Cu", 0.0, 0.0, 7.542], ["Cu", 2.528, 1.46, 9.59], ["Cu", 1.264, 0.73, 11.648], ["Cu", 0.0, 0.0, 13.713], ["Cu", 2.528, 1.46, 15.784], ["Cu", 1.264, 0.73, 17.85], ["Cu", 0.0, 0.0, 19.919], ["Cu", 2.528, 1.46, 21.981], ["Cu", 1.264, 0.73, 24.043], ["Cu", 0.0, 0.0, 26.1], ["Cu", 2.528, 1.46, 28.157], ["Cu", 1.264, 0.73, 30.219], ["Cu", 0.0, 0.0, 32.281], ["Cu", 2.528, 1.46, 34.35], ["Cu", 1.264, 0.73, 36.416], ["Cu", 0.0, 0.0, 38.487], ["Cu", 2.528, 1.46, 40.552], ["Cu", 1.264, 0.73, 42.61], ["Cu", 0.0, 0.0, 44.658]]}, "run_times": ["r²SCAN relaxation of a bulk crystal, in VASP (1 atoms): 18 s on 16 vCPUs (AMD EPYC).", "r²SCAN bands of a bulk crystal, in VASP (1 atoms): 175 s on 16 vCPUs (AMD EPYC).", "PBEsol relaxation of a bulk crystal, in VASP, 2 runs (1 atoms): 5 to 10 s each on 16 vCPUs (AMD EPYC).", "PBEsol bands of a bulk crystal, in VASP (1 atoms): 83 s on 16 vCPUs (AMD EPYC).", "RPBE relaxation of a bulk crystal, in VASP, 2 runs (1 atoms): 6 to 14 s each on 16 vCPUs (AMD EPYC).", "RPBE bands of a bulk crystal, in VASP (1 atoms): 78 s on 16 vCPUs (AMD EPYC).", "PBEsol relaxation of a film, in VASP, 2 runs (19 atoms): 320 to 2,666 s each on 16 vCPUs (Intel Xeon).", "r²SCAN relaxation of a film, in VASP (19 atoms): 1,470 s on 16 vCPUs (AMD EPYC).", "r²SCAN single point of a film, in VASP, 2 runs (19 atoms): 1,390 to 1,950 s each on 16 vCPUs (AMD EPYC).", "r²SCAN bands of a film, in VASP (19 atoms): 13,924 s on 16 vCPUs (AMD EPYC).", "r²SCAN single point of a bulk crystal, in VASP (1 atoms): 161 s on 16 vCPUs (AMD EPYC).", "PBEsol bands of a film, in VASP (19 atoms): 7,110 s on 16 vCPUs (AMD EPYC).", "PBEsol single point of a bulk crystal, in VASP (1 atoms): 61 s on 16 vCPUs (AMD EPYC).", "RPBE bands of a film, in VASP (19 atoms): 6,306 s on 16 vCPUs (AMD EPYC).", "RPBE single point of a bulk crystal, in VASP (1 atoms): 91 s on 16 vCPUs (AMD EPYC)."]}